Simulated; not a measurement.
{"formula": "NaZnFe2(PO4)3", "space_group": "P2_12_12_1", "property": "electric field gradients and quadrupole couplings", "method": {"name": "r²SCAN+U (U = 2.5 eV on Fe)", "program": "dft", "known_error": "In our tests on 74 crystals, none a known magnet or with a U, 83 quadrupole couplings lay typically 10% from the measured ones, but small ones can be far off, and in four salts with nearly degenerate d orbitals Fe's Mössbauer splittings were mostly 1.6 to 3 times too large."}, "notes": ["The gradients are for atoms at rest. Vzz is the tensor's principal value of largest size. A coupling is the size of eQVzz/h, for the isotope's tabulated quadrupole moment Q (Stone, IAEA, INDC(NDS)-0833, 2021). A site's number counts its element's sites in the structure's order.", "The gradients are those of the magnetic state, whose order, uneven filling of the orbitals or slight distortion can give a site a gradient or an asymmetry that the structure's symmetry forbids. Where it makes a site's atoms differ, the largest is given. An NQR line leaves out the hyperfine field of that order, which would split it.", "The remaining notes are on the crystal's structure and ground state.", "In our tests on oxides, the gap in r²SCAN with a U missed measured ones by 0.5 eV on average, and was about as often too wide as too narrow.", "r²SCAN+U can choose the wrong magnetic order, or give one to a crystal that really has none."], "caution": "Some of these results are doubtful; see the notes after them.", "values": {"sites": {"Na": {"Vzz_1e21_V_per_m2": 0.61, "asymmetry": 0.98, "isotope": "23Na", "quadrupole_coupling_size_MHz": 1.53, "highest_NQR_line_MHz": 0.88}, "Zn": {"Vzz_1e21_V_per_m2": 3.68, "asymmetry": 0.46, "isotope": "67Zn", "quadrupole_coupling_size_MHz": 10.8, "highest_NQR_line_MHz": 3.13}, "Fe1": {"Vzz_1e21_V_per_m2": 2.47, "asymmetry": 0.93}, "Fe2": {"Vzz_1e21_V_per_m2": -2.83, "asymmetry": 0.72}, "P1": {"Vzz_1e21_V_per_m2": -1.54, "asymmetry": 0.82}, "P2": {"Vzz_1e21_V_per_m2": 1.27, "asymmetry": 0.7}, "P3": {"Vzz_1e21_V_per_m2": -2.03, "asymmetry": 0.24}, "O1": {"Vzz_1e21_V_per_m2": 10.5, "asymmetry": 0.06, "isotope": "17O", "quadrupole_coupling_size_MHz": 6.47, "highest_NQR_line_MHz": 1.94}, "O2": {"Vzz_1e21_V_per_m2": 9.65, "asymmetry": 0.2, "isotope": "17O", "quadrupole_coupling_size_MHz": 5.97, "highest_NQR_line_MHz": 1.78}, "O3": {"Vzz_1e21_V_per_m2": 9.47, "asymmetry": 0.4, "isotope": "17O", "quadrupole_coupling_size_MHz": 5.86, "highest_NQR_line_MHz": 1.71}, "O4": {"Vzz_1e21_V_per_m2": 8.94, "asymmetry": 0.52, "isotope": "17O", "quadrupole_coupling_size_MHz": 5.53, "highest_NQR_line_MHz": 1.58}, "O5": {"Vzz_1e21_V_per_m2": 9.29, "asymmetry": 0.32, "isotope": "17O", "quadrupole_coupling_size_MHz": 5.75, "highest_NQR_line_MHz": 1.69}, "O6": {"Vzz_1e21_V_per_m2": 9.36, "asymmetry": 0.19, "isotope": "17O", "quadrupole_coupling_size_MHz": 5.79, "highest_NQR_line_MHz": 1.73}, "O7": {"Vzz_1e21_V_per_m2": 9.38, "asymmetry": 0.18, "isotope": "17O", "quadrupole_coupling_size_MHz": 5.81, "highest_NQR_line_MHz": 1.73}, "O8": {"Vzz_1e21_V_per_m2": 8.85, "asymmetry": 0.44, "isotope": "17O", "quadrupole_coupling_size_MHz": 5.48, "highest_NQR_line_MHz": 1.59}, "O9": {"Vzz_1e21_V_per_m2": 9.87, "asymmetry": 0.39, "isotope": "17O", "quadrupole_coupling_size_MHz": 6.11, "highest_NQR_line_MHz": 1.78}, "O10": {"Vzz_1e21_V_per_m2": 9.28, "asymmetry": 0.55, "isotope": "17O", "quadrupole_coupling_size_MHz": 5.74, "highest_NQR_line_MHz": 1.64}, "O11": {"Vzz_1e21_V_per_m2": 9.24, "asymmetry": 0.29, "isotope": "17O", "quadrupole_coupling_size_MHz": 5.72, "highest_NQR_line_MHz": 1.69}, "O12": {"Vzz_1e21_V_per_m2": 8.76, "asymmetry": 0.21, "isotope": "17O", "quadrupole_coupling_size_MHz": 5.42, "highest_NQR_line_MHz": 1.61}}}, "structure": {"cell": {"a": 5.113, "b": 12.178, "c": 15.008}, "sites": [["Na", "4a", 0.0451, 0.0221, 0.2107], ["Zn", "4a", 0.0722, 0.2923, 0.7422], ["Fe", "4a", 0.0079, 0.2872, 0.1385], ["Fe", "4a", 0.2414, 0.919, 0.008], ["P", "4a", 0.0134, 0.5429, 0.6594], ["P", "4a", 0.021, 0.364, 0.9231], ["P", "4a", 0.0971, 0.2614, 0.3661], ["O", "4a", 0.0106, 0.3107, 0.014], ["O", "4a", 0.0228, 0.0084, 0.939], ["O", "4a", 0.0365, 0.8693, 0.1045], ["O", "4a", 0.0372, 0.7208, 0.2209], ["O", "4a", 0.0442, 0.9471, 0.7789], ["O", "4a", 0.0415, 0.9867, 0.5718], ["O", "4a", 0.0508, 0.175, 0.4398], ["O", "4a", 0.1143, 0.7181, 0.8508], ["O", "4a", 0.1772, 0.1385, 0.8194], ["O", "4a", 0.1773, 0.8087, 0.6418], ["O", "4a", 0.203, 0.4182, 0.1748], ["O", "4a", 0.2124, 0.6484, 0.3765]], "relaxed_in": "r²SCAN+U (U = 2.5 eV on Fe)", "starting_structure": "a measured one from the Crystallography Open Database"}, "ground_state": {"method": "r²SCAN+U", "program": "dft", "energy_above_hull_meV_per_atom": 6, "magnetic_order": "ferrimagnetic"}, "notes_on_the_results": {"notes": ["Where the asymmetry is near 1, Vzz's sign and axis say little."]}, "run_times": {"this_property": ["r²SCAN+U single point with electric field gradients (76 atoms, 48 k-points, spin-polarised): 3.7 min on 16 vCPUs (AMD EPYC)."]}}